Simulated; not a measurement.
{"formula": "TbSb2O4Cl", "space_group": "P4/mmm", "property": "relaxed structure and formation energy", "method": {"name": "r²SCAN", "program": "our DFT code", "known_error": "On compounds of trivalent lanthanides with 4f in the core in our tests, it missed measured volumes by 1.5% and five formation enthalpies by 0.1 eV per atom on average. Its competing phases and elements may have used any of our builds. Put on one zero, their energies agreed within 0.13 meV per atom in nine of ten, but about one magnetic run in fifty ended in another state."}, "notes": ["A learned potential took the relaxation's first steps, and DFT finished it. No distortion of lower symmetry was looked for, except any that an order of spins or orbitals brings, so the crystal may be unstable against one.", "The values with spin–orbit coupling rest on a further run, with no atom moved. All the others leave it out. In our tests on six compounds, our DFT code and VASP differed by 0.01 eV per atom on average in the coupling's effect on the formation energy.", "The hull is built from a list of measured and predicted phases of these elements, in the same method. Most of those were relaxed by a learned potential and then loosely by DFT, which in a few left the potential's cell as it was.", "Our list of phases has no other structure of this formula, so none was compared.", "Tb is calculated as trivalent, with its 4f electrons held in the core, so their moment and levels are left out. Its PAW file is pslibrary's, regenerated with an added f projector that was set by agreement with VASP.", "Holding 4f in the core leaves false steps in formation energy from one lanthanide to the next. In our tests against measurement, and relative to La₂O₃, the sesquioxides in plain r²SCAN are bound too weakly by 0.4 eV for each Pr, 0.25 for Nd and 0.1 for Sm, and too strongly by up to 0.1 for Tb to Er and 0.2 for Tm. Gd's and Lu's, with 4f in the valence, are 0.15 and 0.2 too weak on that scale. The steps are smaller in alloys. The energy above the hull mostly cancels these steps. A frozen 4f shell overstates the lanthanides' contraction. In our r²SCAN tests against measured cells, insulators' volumes were typically 2% too large with Pr or Nd and 1 to 2% too small with Dy to Tm, against 0.5% too large with Y, La or Lu. Tb's filled 4f level can really lie above the anions' bands, and narrow the gap greatly. Tb₂O₃'s measured optical gap is 3.8 eV (quoted by Gillen et al., arXiv:1208.0503), while in our test HSE06 gave 5.1 with Tb's 4f shell frozen.", "The gap in r²SCAN is typically 20 to 30% too narrow, by our tests.", "Its values with spin–orbit coupling are our DFT code's without it, plus the changes that VASP finds in r²SCAN, since our DFT code can't add it with our PAW files that hold 4f electrons in the core."], "structure": {"cell": {"a": 3.78, "c": 8.803}, "sites": [["Tb", "1a", 0, 0, 0], ["Sb", "2h", 0.5, 0.5, 0.2786], ["O", "4i", 0, 0.5, 0.1605], ["Cl", "1b", 0, 0, 0.5]], "relaxed_in": "r²SCAN", "before_relaxation": {"source": "a calculated one from the Open Quantum Materials Database", "space_group": "P4/mmm", "cell": {"a": 3.788, "c": 8.684}, "sites": [["Tb", "1a", 0, 0, 0], ["Sb", "2h", 0.5, 0.5, 0.2844], ["O", "4i", 0, 0.5, 0.1629], ["Cl", "1b", 0, 0, 0.5]]}}, "values": {"formation_energy_eV_per_atom": -2.209, "energy_above_hull_meV_per_atom": 0, "band_gap_eV": 1.2, "gap_is_direct": false, "least_direct_gap_eV": 1.91, "density_g_per_cm3": 6.63, "volume_Å3_per_atom": 15.72, "magnetic_order_without_4f_moments": "none", "formation_energy_with_spin_orbit_eV_per_atom": -2.196, "band_gap_with_spin_orbit_eV": 1.17, "least_direct_gap_with_spin_orbit_eV": 1.88, "dimensions_of_bonding": 3, "is_polar": false, "nearest_neighbours_Å": {"Sb–O": 2.16, "Tb–O": 2.36, "Sb–Cl": 3.31}, "neighbours": {"Tb": "8 O at 2.36 Å [TbO₈ cube]", "Sb": "4 O at 2.16 Å and 4 Cl at 3.31 Å", "O": "2 Sb at 2.16 Å and 2 Tb at 2.36 Å", "Cl": "8 Sb at 3.31 Å"}, "shortest_distances_of_other_pairs_Å": {"Tb–Sb": 3.63, "Tb–Tb": 3.78, "Sb–Sb": 3.78}, "lowest_mixture_of_other_formulas": [{"formula": "Tb3Sb5O12", "space_group": "I-43m", "share_of_atoms": 0.625, "formation_energy_eV_per_atom": -2.422, "structure_is_from": "the Materials Project"}, {"formula": "SbOCl", "space_group": "P2_1/c", "share_of_atoms": 0.281, "formation_energy_eV_per_atom": -1.289, "structure_is_from": "the Materials Project"}, {"formula": "TbOCl", "space_group": "P4/nmm", "share_of_atoms": 0.094, "formation_energy_eV_per_atom": -3.461, "structure_is_by_analogy": true}], "energy_above_that_mixture_meV_per_atom": -8}, "notes_on_the_results": {"notes": ["Through its 8 O, Tb shares edges with 4 Tb and 8 Sb. Through its 4 O and 4 Cl, Sb shares faces with 5 Sb, edges with 4 Tb and 4 Sb, and corners with 8 Sb.", "The formation energy is relative to hcp Tb (taken without spin, though weak 5d moments would lower that metal by about 20 meV per atom in r²SCAN with 4f frozen), rhombohedral Sb, O₂ molecules and Cl₂ molecules.", "The relaxed crystal is itself among the listed phases, one from OQMD.", "No moments survive from a start with parallel spins.", "The band gap is indirect, from R to Γ. The least direct gap lies at Γ.", "In VASP's r²SCAN, the gap with spin–orbit coupling is 1.17 eV, against 1.19 eV without it."]}, "run_times": {"relaxation_and_ground_state": ["The learned potential PET-OMat, first guess at the structure, which DFT may not use (8 atoms): 6 s on 4 vCPUs (AMD EPYC).", "Our DFT code, r²SCAN single point (8 atoms, 72 k-points, spin-polarised): 13 s on 4 vCPUs (Intel Xeon).", "Our DFT code, r²SCAN relaxation, 2 runs (8 atoms): 13 s (294 k-points, 3 steps) and 14 s (72 k-points, 6 steps) on 4 vCPUs (Intel Xeon).", "Our DFT code, r²SCAN single point with band energies, 2 runs (8 atoms, 72 k-points): 8 s (bands at 14 k-points) and 14 s (bands at 64 k-points) on 4 vCPUs (Intel Xeon)."]}}